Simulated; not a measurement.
{"formula": "BaF2", "space_group": "Fm-3m", "property": "relaxed structure and ground state", "method": {"name": "r²SCAN+D4", "program": "dft", "in_general": "The crystal is relaxed with density functional theory in a plane-wave PAW code, using r²SCAN+D4, with spin. That is r²SCAN, a meta-GGA functional, with the D4 correction for dispersion forces. DFT starts from a learned potential's guess (PET-MAD or PET-OMat) where that lies near the starting structure, and from the starting structure too where the guess goes far. A few collinear magnetic orders are tried wherever a moment survives, and the relaxation keeps the starting symmetry unless such an order lowers it. All this is at 0 K, for perfectly ordered crystals, without zero-point energy, spin–orbit coupling or a Hubbard U. D4 adds an attraction between pairs of atoms, whose strength goes by their elements, their numbers of neighbours and their estimated charges, and a term for triples. For many elements the pairs' strength can change abruptly with the number of neighbours, which put steps of up to 40 meV per atom in the energies of their measured crystals as we scaled the cells. Such steps turned up with Be, Na, Mg, K, Ca, Cr, Mn, Fe, Co, Ni, Rb, Sr, Tc, Ru, Pd, In, Sn, Cs, Ba, Eu, Re, Os, Tl and Pb, though seldom with some of them. Smaller ones, of up to about 7 meV per atom, also turned up with some of the other elements, most often Mo and W."}, "notes": ["The dispersion term of r²SCAN+D4 can change abruptly with an atom's number of neighbours. As we scaled measured crystals' cells, this put steps of up to 10 meV per atom in the energies of some with Ba. We didn't check this crystal or its elements' references for such a step. One could make its cell and energy wrong."], "structure": {"cell": {"a": 6.183}, "sites": [["Ba", "4a", 0, 0, 0], ["F", "8c", 0.25, 0.25, 0.25]], "relaxed_in": "r²SCAN+D4", "starting_structure": "a measured one from the Crystallography Open Database", "before_relaxation": {"space_group": "Fm-3m", "cell": {"a": 6.2}, "sites": [["Ba", "4a", 0, 0, 0], ["F", "8c", 0.25, 0.25, 0.25]]}}, "values": {"volume_Å3_per_atom": 19.7, "density_g_per_cm3": 4.93, "formation_energy_eV_per_atom": -4.211, "band_gap_eV": 7.44, "least_direct_gap_eV": 7.54, "magnetic_order": "none"}, "measured": ["Measured at an unlisted temperature: a = 6.200 Å (Wyckoff, Crystal Structures, volume 1, 1963; COD 9009004). The relaxed volume is 0.8% smaller."], "notes_on_the_results": {"notes": ["Relaxed BaF₂: space group Fm-3m, 3 atoms in the primitive cell, 19.70 Å³ per atom, 4.93 g/cm³", "Neighbours: Ba has 8 F at 2.68 Å [BaF₈ cube]. F has 4 Ba at 2.68 Å.", "Formation energy: −4.211 eV per atom, from bcc Ba (space group Im-3m) and F₂ molecules.", "Magnetism: no moments survive from a start with parallel spins.", "Band gap (r²SCAN+D4): 7.44 eV, indirect, from a point near k = (0.46, 0.46, 0) to Γ. The least direct gap is 7.54 eV, at Γ. Here k is in the reciprocal axes of the conventional cell."]}, "run_times": {"this_calculation": ["r²SCAN+D4 single point, 2 runs (3 atoms): 2 s (9×9×9 k-mesh) and 8 s (6×6×6 k-mesh, spin-polarised) on 4 vCPUs.", "r²SCAN+D4 relaxation (3 atoms, 6×6×6 k-mesh, 4 steps): 3 s on 4 vCPUs (Intel Xeon).", "r²SCAN+D4 single point with band energies, 2 runs (3 atoms, 6×6×6 k-mesh): 2 s (bands at 46 k-points) and 4 s (bands at 11 k-points) on 4 vCPUs.", "Together these used 76 vCPU-seconds."]}}